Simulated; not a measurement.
{"formula": "EuIrSi3", "space_group": "I4mm", "property": "plasma frequency and Fermi velocity", "method": {"name": "r²SCAN", "program": "The DFT code and BoltzTraP2 26.3.1", "known_error": "In our tests on 28 metals, its plasma frequencies missed the measured ones by 13% in the median and were mostly too high, most of all in the magnets Fe and FeSn, at 1.7 and 2.6 times the measured."}, "notes": ["BoltzTraP2 interpolated the bands from 720 irreducible k-points. The sums over the Fermi surface are at 300 K, without spin–orbit coupling. The plasma frequency is Drude's, unscreened. All electrons are taken to have one mean free path λ, which isn't calculated. Correlations that make electrons heavier are left out.", "These are the figures of the magnetic order that is given, and can change much with that order.", "The remaining notes are on the crystal's structure and ground state.", "r²SCAN puts Eu's filled 4f levels too high, which narrows the gap of a compound of divalent Eu or closes it, and its volume can be 5% too small. It also binds trivalent Eu too weakly, by about 0.6 eV for each Eu atom beyond its usual error, in our test against measurement.", "r²SCAN can choose the wrong magnetic order in a metal."], "values": {"plasma_frequency_eV": 3.02, "rms_fermi_velocity_1e5_m_per_s": 3.8, "resistivity_times_mean_free_path_1e-16_ohm_m2": 21.6, "lowest_plasma_frequency_eV": 2.42, "highest_plasma_frequency_eV": 3.29, "resistivity_times_mean_free_path_along_best_axis_1e-16_ohm_m2": 18.7, "resistivity_times_mean_free_path_along_worst_axis_1e-16_ohm_m2": 31.5}, "structure": {"cell": {"a": 4.224, "c": 9.862}, "sites": [["Eu", "2a", 0, 0, 0], ["Ir", "2a", 0, 0, 0.3468], ["Si", "2a", 0, 0, 0.586], ["Si", "4b", 0, 0.5, 0.2379]], "relaxed_in": "r²SCAN", "starting_structure": "a calculated one from the Materials Project"}, "ground_state": {"method": "r²SCAN", "program": "dft", "energy_above_hull_meV_per_atom": 0, "magnetic_order": "antiferromagnetic"}, "notes_on_the_results": {"notes": ["The plasma frequency is 3.29 eV in the ab plane and 2.42 along c, with a root mean square of 3.02.", "The resistivity times λ is 18.7 × 10⁻¹⁶ Ω m² in the ab plane and 31.5 along c, with a harmonic mean of 21.6.", "The remaining notes are on the crystal's structure and ground state.", "Spin–orbit coupling takes the ground state's density of states at the Fermi level from 0.45 to 0.57 per eV per atom."]}, "run_times": {"this_property": ["r²SCAN single point with band energies, 7 runs (10 atoms, 486 k-points, spin-polarised): from 17 s (bands at 56 k-points) to 53 s (bands at 720 k-points) on 16 vCPUs (AMD EPYC), summing to 3.9 min.", "BoltzTraP2, band interpolation and Boltzmann transport, 4 runs (10 atoms, 18 bands): from 7 s (56 irreducible k-points) to 12 s (720 irreducible k-points) on 4 vCPUs (AMD EPYC), summing to 37 s.", "Together these used 65 vCPU-minutes."]}}